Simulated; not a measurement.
{"formula": "Np2N", "space_group": "P-3m1", "property": "orbital make-up of the electronic states", "method": {"name": "r²SCAN, with Löwdin's projections of the states", "program": "our DFT code", "known_error": "In our tests on 61 crystals, our DFT code and VASP agreed within 0.05 eV on a centre and 1 point on a share nine times in ten, but another choice of orbitals often changes a share by 10 to 60% of itself, and typically moves a centre by 0.1 eV, or by 0.3 for an early metal's d and 0.7 for a metal's p."}, "notes": ["Our DFT code projects the states on free atoms' orbitals, made orthogonal by Löwdin's method, and our own script averages over energy, so counts and shares are approximate.", "A shell's centre is the mean energy of the middle 80% of its filled states, over all its element's atoms, and its marks are the means around their 10% and 90% points. Its count includes its share of the bonds, so a formally empty shell has one too.", "What a shell has below the lowest energy that is counted, as in the 2s bands of N, O and F, is left out, so its count can be short.", "Energies are from the Fermi level, and states are counted down to −12 eV. A shell may have gaps between its marks, so its centre is a mean and needn't be a level. Weight in a distant band can pull a mark far out, and the centre too.", "In reality the 5f states of Np are much changed by spin–orbit coupling and by correlation, which are left out, so their figures are only a rough guide.", "Densities of states are of both spins, and are converged to about 5%, except beside narrow peaks and in dips. Those at the Fermi level are averaged over about 0.1 eV, so beside a steep edge they take in its tail.", "The rest of the states lies in shells that aren't named, such as most elements' outer s, or in no orbital, as between the atoms. Most metals' empty p shells aren't projected on, so their neighbours' counts and shares take in part of that weight.", "The d shell of Np is wide enough to take in part of the neighbours' states, so its weight in the filled states and at the Fermi level can be too high.", "The remaining notes are on the crystal's structure and ground state.", "A partly filled 5f shell has several states in r²SCAN, and a calculation can end in one that is up to 0.1 eV per atom above the lowest, with another gap and another ranking of the magnetic orders. In our tests, r²SCAN's volumes for metals with moments on uranium, plutonium or americium ran from 6% too small to 15% too large.", "The ground state's moments on neptunium are the spins alone, without the orbital moments that spin–orbit coupling brings. The real moments on neptunium, and their order, may be quite different, and in many such metals they vanish.", "DFT can miss strong correlation in the 5f bands of neptunium, so the real states at the Fermi level may be quite different."], "caution": "The crystal's structure or ground state is in some doubt; see the notes after the results.", "structure": {"cell": {"a": 3.378, "c": 4.383}, "sites": [["Np", "2d", "1/3", "2/3", 0.3344], ["N", "1a", 0, 0, 0]], "relaxed_in": "r²SCAN", "starting_structure": "a guess, made by putting other elements into another crystal's structure, and relaxing or resizing it with learned potentials"}, "values": {"filled_shells": {"Np 6d": {"electrons_per_atom": 1.9, "centre_eV": -3.59, "lower_mark_eV": -5.0, "upper_mark_eV": -1.6}, "Np 5f": {"electrons_per_atom": 4.4, "centre_eV": -1.43, "lower_mark_eV": -3.2, "upper_mark_eV": -0.4}, "N 2p": {"electrons_per_atom": 3.7, "centre_eV": -4.12, "lower_mark_eV": -5.0, "upper_mark_eV": -2.8}}, "states_at_the_fermi_level_per_eV_per_atom": 1.06, "mean_states_per_eV_per_atom_in_ranges_from_the_fermi_level": {"−1.5 to 0 eV": 1.13, "−0.3 to 0 eV": 0.85, "0 to 0.3 eV": 1.24, "0 to 1.5 eV": 1.6}, "shares_at_the_fermi_level_percent": {"Np 5f": 88, "Np 6d": 9, "N 2p": 1, "the rest": 2}, "states_at_the_fermi_level_per_eV_per_atom_of_its_element": {"Np 6d": 0.15, "Np 5f": 1.4, "N 2p": 0.041}}, "ground_state": {"method": "r²SCAN", "program": "our DFT code", "energy_above_hull_meV_per_atom": 9, "magnetic_order": "antiferromagnetic"}, "notes_on_the_results": {"notes": ["Within 1.5 eV of the Fermi level the density of states, per eV and atom and averaged over about 0.1 eV, is highest (3.03) at the upper end of that range. Within 1.5 eV of the Fermi level it is lowest (0.37) at −1.40 eV.", "The remaining notes are on the crystal's structure and ground state.", "Only some starts reach its moments, and DFT often gives such a metal moments that the real one lacks, so this one's may not be real.", "The moments vanish in a run with spin–orbit coupling, so the magnetic order that is given may exist only without it."]}, "run_times": {"this_property": ["Our DFT code, r²SCAN single point with density of states (6 atoms, 576 k-points, 3,872-point k-mesh for the density of states, spin-polarised): 30 s on 16 vCPUs (Intel Xeon)."]}}